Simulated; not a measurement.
{"formula": "Rb2NdYS4", "space_group": "P2/m", "property": "refractive index and optical absorption", "method": {"name": "r²SCAN+rVV10 by independent particles, moved to HSE06's gap, without excitons, local fields, phonons or spin–orbit coupling", "program": "our DFT code", "known_error": "We have no test with 4f electrons held in the core, and in our tests on 54 other crystals with direct gaps over 1.2 eV, it missed the refractive index measured below the gap by 3% on average."}, "notes": ["The 4f electrons of Nd are held in the core, so every transition from or to them is missing, and the real crystal can absorb light below these onsets.", "The onsets share the error of HSE06's gap. In our tests on six semiconductors with 4f electrons in the core, HSE06's gap was narrower than the measured one, mostly an edge of absorption, by 0.35 eV on average and by up to 0.6.", "The remaining notes are on the crystal's structure and ground state.", "Nd is calculated as trivalent, with its 4f electrons held in the core, so their moment and levels are left out. Its PAW file is pslibrary's, regenerated with an added f projector that was set by agreement with VASP.", "The gap in r²SCAN+rVV10 is usually too narrow, but the 4f levels that are left out, above all Pr's and Tb's, can really lie inside a wide gap, and make the real one narrower still."], "values": {"refractive_index_at_long_wavelengths": 2.15, "electronic_permittivity": 4.62, "refractive_index_at_589_nm": 2.25, "refractive_index_at_589_nm_by_polarisation": {"perpendicular to the ab plane": 2.17, "along b": 2.29, "along a": 2.29}, "birefringence_at_long_wavelengths": 0.095, "birefringence_at_589_nm": 0.12, "abbe_number": 14, "onset_of_direct_absorption_at_1_per_μm_eV": 3.62, "onset_above_band_gap_eV": 0.46, "onset_of_direct_absorption_at_10_per_μm_eV": 3.79, "direct_absorption_at_589_nm_per_μm": 0, "efficiency_of_an_ideal_solar_cell_0.5_μm_thick_by_direct_absorption_percent": 1.0}, "structure": {"cell": {"a": 7.138, "b": 4.12, "c": 7.983, "beta": 107.33}, "sites": [["Rb", "1a", 0, 0, 0], ["Rb", "1e", 0.5, 0.5, 0], ["Nd", "1f", 0, 0.5, 0.5], ["Y", "1g", 0.5, 0, 0.5], ["S", "2m", 0.2405, 0, 0.6986], ["S", "2n", 0.2755, 0.5, 0.3046]], "relaxed_in": "r²SCAN+rVV10", "starting_structure": "a calculated one from the Alexandria database"}, "ground_state": {"method": "r²SCAN+rVV10", "program": "our DFT code", "energy_above_hull_meV_per_atom": 5, "magnetic_order_without_4f_moments": "none"}, "notes_on_the_results": {"notes": ["Every transition is moved up by 0.60 eV, which makes the least direct gap 3.16 eV, as in HSE06. That is also its band gap.", "The transition across r²SCAN+rVV10's least direct gap, at Γ, is weak: its Kane energy 2|p|²/m is 0.07 eV, as a mean over polarisations. That is summed over the 2 transitions within about 0.03 eV of the lowest. The first transition at that point whose mean Kane energy is 1 eV or more lies 0.59 eV higher.", "Direct absorption that is under 1 per μm, but can still matter in a thick piece, begins at the least direct gap of 3.16 eV.", "Some polarisation reaches 1 per μm at 3.58 eV, and at 3.68 eV all of them do, a spread of 0.10 eV. The first polarisation lies along b and the last at 8° from c, 90° apart.", "Up to 10 eV, the mean ε₂, smoothed by 0.1 eV, has peaks of 6.0 at 4.5 eV and 7.5 at 7.0 eV.", "Sunlight (AM1.5G) offers 1.2 mA/cm² above the band gap of 3.16 eV, of which a film 500 nm thick on a mirror, with no reflection at its front, absorbs 0.4. With only the radiative loss of a perfect absorber with that gap, a film's efficiency would be 1.0%."]}, "run_times": {"this_property": ["Our DFT code, HSE06 single point with band energies (8 atoms, 50 k-points, bands at 6 k-points): 99 s on 16 vCPUs (Intel Xeon).", "Our DFT code, r²SCAN+rVV10 single point with independent-particle optics (8 atoms, 80 k-points, 83 bands, k·p interpolation between the k-points): 41 s on 4 vCPUs (Intel Xeon).", "Our DFT code, r²SCAN+rVV10 single point with independent-particle optics (8 atoms, 80 k-points, 1 k-point for the optics, 28 empty bands): 24 s on 4 vCPUs (Intel Xeon).", "Together these used 31 vCPU-minutes."]}}